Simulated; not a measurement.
{"material": "amorphous Al₀.₈Er₀.₂O₁.₅ on 4H-SiC", "family": "amorphous insulators on GaN and silicon carbide", "design": {"channel": "4H-SiC", "host": "Al", "guest": "Er", "share": 0.2, "nitrogen": 0}, "what": "one periodic stack of amorphous Al₀.₈Er₀.₂O₁.₅ and 4H-SiC(0001), with two interfaces", "formula": "Al35Er9C120H24O78Si120", "method": "Quenched from the melt with the learned potential PET-MAD, and partly relaxed in r²SCAN (our DFT code) with the channel's inner planes held. The barriers use this stack's line-up, HSE06 edges for the channel, and dielectric-dependent PBE0 edges for the vibrating glass. The channel is two mirrored halves, whose backs are capped with hydrogen and face each other across a gap.", "check_against_measurements": {"summary": "Barriers for holes were compared with 18 photoemission values from three groups, mostly of simple oxides on GaN. A change of insulator within one group's values was 0.63 eV off, against 1.03 eV for predicting no change, but among the metal oxides alone it was hardly better than predicting no change. Barriers for electrons failed the same check (1.6 eV off, no better than no change), and oxynitrides, the interface's own dipole and the other properties are unchecked.", "properties": {"barrier for holes": {"bar": "missed, with an error in a change of 0.63 eV, where 0.5 was allowed and predicting no change gives 1.03", "least_change_taken_as_resolved": "0.65 eV"}}, "failed": {"barrier for electrons": "an error in a change of 1.63 eV, against a bar of 0.50 and 1.60 for predicting no change"}}, "known_limit": "Against 12 measured cases on GaN and SiC, ten of this method's conduction edges were within about 0.8 eV, as often high as low. MgO's was about 3 eV too low, and that of an oxide of Al and Ti 1.5 eV too high. So a change in the barrier for electrons between insulators was no better than predicting none. Where our DFT code holds a lanthanide's 4f shell in the core, it uses pslibrary's PAW files with an added f projector. That projector was set by agreement with VASP, so a repeat in VASP isn't wholly independent.", "caveats": ["The learned potential treated Er as Y. DFT has Er with its 4f shell in the core, so the edges leave out any 4f levels.", "By our own rule, a cell is partly crystallised if its cations' strongest Bragg peak is over half a perfect crystal's. Glassy ones have 0.15 to 0.4 of it, and some lie between.", "The hybrid's gaps of these glasses can miss those of real films by about 2 eV either way. Silica's is 9.9 eV against a measured 8.9 (Afanas'ev and Stesmans, 2000), and MgO's barriers on GaN are 2.3 eV for holes and 0.1 for electrons, against a measured 1.2 and 2.8 (Supardan and colleagues, 2019)."], "against_photoemission": "This very pair wasn't compared. In the check's Al₂O₃ on 4H-SiC, the insulator's conduction edge over the channel's valence edge is 0.82 eV below one group's measured value, and the barrier for holes is 0.71 eV above one group's measured value. This design may miss by another amount.", "quench_ps": 13.8, "partly_crystallised": false, "strongest_bragg_peak_of_the_cations": 0.189, "barriers_ev": {"electrons": 1.243, "holes": 2.453}, "r2scan_gap_at_one_k_point_ev": 2.742, "largest_force_left_ev_angstrom": 0.106, "structure_from_learned_potential": {"lattice_angstrom": [[9.228, 5.328, 0.0], [-9.228, 5.328, 0.0], [0.0, 0.0, 45.342]], "sites_fractional": [["Si", 0.9959, 0.4928, 0.6063], ["Si", 0.1676, 0.8364, 0.6061], ["Si", 0.0031, 0.0032, 0.603], ["Si", 0.1719, 0.3375, 0.6049], ["Si", 0.334, 0.6718, 0.6056], ["Si", 0.3362, 0.1703, 0.6061], ["Si", 0.5022, 0.5078, 0.6044], ["Si", 0.6677, 0.8362, 0.6051], ["Si", 0.5013, 0.0017, 0.6037], ["Si", 0.6653, 0.3321, 0.6029], ["Si", 0.8413, 0.6783, 0.6005], ["Si", 0.8335, 0.1636, 0.6052], ["C", 0.1637, 0.6661, 0.5929], ["C", 0.3341, 0.0021, 0.5916], ["C", 0.1716, 0.171, 0.591], ["C", 0.3353, 0.506, 0.5908], ["C", 0.5009, 0.8355, 0.5906], ["C", 0.4999, 0.3369, 0.5912], ["C", 0.6689, 0.6716, 0.5899], ["C", 0.8333, 0.0001, 0.5907], ["C", 0.6687, 0.1672, 0.5904], ["C", 0.8336, 0.5016, 0.5911], ["C", 0.0089, 0.8404, 0.5886], ["C", 0.0004, 0.3308, 0.5913], ["Si", 0.1659, 0.6664, 0.5498], ["Si", 0.3328, 0.0002, 0.5493], ["Si", 0.1681, 0.1676, 0.5492], ["Si", 0.3336, 0.5013, 0.5491], ["Si", 0.5001, 0.8335, 0.549], ["Si", 0.4993, 0.3338, 0.5491], ["Si", 0.6664, 0.6677, 0.5485], ["Si", 0.8329, 0.9999, 0.5489], ["Si", 0.6671, 0.1665, 0.5487], ["Si", 0.8335, 0.4999, 0.5489], ["Si", 0.0024, 0.8349, 0.548], ["Si", 1.0, 0.3327, 0.5493], ["C", 0.1667, 0.5, 0.5351], ["C", 0.3333, 0.8333, 0.5351], ["C", 0.1667, 1.0, 0.5351], ["C", 0.3333, 0.3333, 0.5351], ["C", 0.5, 0.6667, 0.5351], ["C", 0.5, 0.1667, 0.5351], ["C", 0.6667, 0.5, 0.5351], ["C", 0.8333, 0.8333, 0.5351], ["C", 0.6667, 1.0, 0.5351], ["C", 0.8333, 0.3333, 0.5351], ["C", 0.0, 0.6667, 0.5351], ["C", 0.0, 0.1667, 0.5351], ["Si", 0.1667, 0.5, 0.4933], ["Si", 0.3333, 0.8333, 0.4933], ["Si", 0.1667, 1.0, 0.4933], ["Si", 0.3333, 0.3333, 0.4933], ["Si", 0.5, 0.6667, 0.4933], ["Si", 0.5, 0.1667, 0.4933], ["Si", 0.6667, 0.5, 0.4933], ["Si", 0.8333, 0.8333, 0.4933], ["Si", 0.6667, 1.0, 0.4933], ["Si", 0.8333, 0.3333, 0.4933], ["Si", 0.0, 0.6667, 0.4933], ["Si", 0.0, 0.1667, 0.4933], ["C", 0.1667, 0.6667, 0.4794], ["C", 0.3333, 0.0, 0.4794], ["C", 0.1667, 0.1667, 0.4794], ["C", 0.3333, 0.5, 0.4794], ["C", 0.5, 0.8333, 0.4794], ["C", 0.5, 0.3333, 0.4794], ["C", 0.6667, 0.6667, 0.4794], ["C", 0.8333, 0.0, 0.4794], ["C", 0.6667, 0.1667, 0.4794], ["C", 0.8333, 0.5, 0.4794], ["C", 0.0, 0.8333, 0.4794], ["C", 0.0, 0.3333, 0.4794], ["Si", 0.1667, 0.6667, 0.4378], ["Si", 0.3333, 0.0, 0.4378], ["Si", 0.1667, 0.1667, 0.4378], ["Si", 0.3333, 0.5, 0.4378], ["Si", 0.5, 0.8333, 0.4378], ["Si", 0.5, 0.3333, 0.4378], ["Si", 0.6667, 0.6667, 0.4378], ["Si", 0.8333, 0.0, 0.4378], ["Si", 0.6667, 0.1667, 0.4378], ["Si", 0.8333, 0.5, 0.4378], ["Si", 0.0, 0.8333, 0.4378], ["Si", 0.0, 0.3333, 0.4378], ["C", 1.0, 0.5, 0.424], ["C", 0.1667, 0.8333, 0.424], ["C", 0.0, 0.0, 0.424], ["C", 0.1667, 0.3333, 0.424], ["C", 0.3333, 0.6667, 0.424], ["C", 0.3333, 0.1667, 0.424], ["C", 0.5, 0.5, 0.424], ["C", 0.6667, 0.8333, 0.424], ["C", 0.5, 1.0, 0.424], ["C", 0.6667, 0.3333, 0.424], ["C", 0.8333, 0.6667, 0.424], ["C", 0.8333, 0.1667, 0.424], ["Si", 1.0, 0.5, 0.3823], ["Si", 0.1667, 0.8333, 0.3823], ["Si", 0.0, 0.0, 0.3823], ["Si", 0.1667, 0.3333, 0.3823], ["Si", 0.3333, 0.6667, 0.3823], ["Si", 0.3333, 0.1667, 0.3823], ["Si", 0.5, 0.5, 0.3823], ["Si", 0.6667, 0.8333, 0.3823], ["Si", 0.5, 1.0, 0.3823], ["Si", 0.6667, 0.3333, 0.3823], ["Si", 0.8333, 0.6667, 0.3823], ["Si", 0.8333, 0.1667, 0.3823], ["C", 0.1667, 0.6667, 0.3684], ["C", 0.3333, 0.0, 0.3684], ["C", 0.1667, 0.1667, 0.3684], ["C", 0.3333, 0.5, 0.3684], ["C", 0.5, 0.8333, 0.3684], ["C", 0.5, 0.3333, 0.3684], ["C", 0.6667, 0.6667, 0.3684], ["C", 0.8333, 0.0, 0.3684], ["C", 0.6667, 0.1667, 0.3684], ["C", 0.8333, 0.5, 0.3684], ["C", 0.0, 0.8333, 0.3684], ["C", 0.0, 0.3333, 0.3684], ["H", 0.1667, 0.6667, 0.3448], ["H", 0.3333, 0.0, 0.3448], ["H", 0.1667, 0.1667, 0.3448], ["H", 0.3333, 0.5, 0.3448], ["H", 0.5, 0.8333, 0.3448], ["H", 0.5, 0.3333, 0.3448], ["H", 0.6667, 0.6667, 0.3448], ["H", 0.8333, 0.0, 0.3448], ["H", 0.6667, 0.1667, 0.3448], ["H", 0.8333, 0.5, 0.3448], ["H", 0.0, 0.8333, 0.3448], ["H", 0.0, 0.3333, 0.3448], ["Si", 0.9989, 0.5096, 0.9998], ["Si", 0.1635, 0.8358, 0.9982], ["Si", 0.0035, 0.0065, 0.9999], ["Si", 0.1693, 0.3368, 0.0019], ["Si", 0.3315, 0.6675, 0.0004], ["Si", 0.3322, 0.1667, 0.0016], ["Si", 0.4977, 0.5013, 0.9975], ["Si", 0.6672, 0.8393, 0.0001], ["Si", 0.4971, 0.0003, 0.0002], ["Si", 0.6678, 0.3377, 0.9993], ["Si", 0.8312, 0.6713, 0.0002], ["Si", 0.8308, 0.1739, 0.9978], ["C", 0.1668, 0.6713, 0.0135], ["C", 0.3313, 0.9992, 0.0136], ["C", 0.1673, 0.1697, 0.0152], ["C", 0.3346, 0.5035, 0.014], ["C", 0.4986, 0.835, 0.0141], ["C", 0.5002, 0.3364, 0.0129], ["C", 0.6632, 0.6692, 0.0127], ["C", 0.8352, 0.0072, 0.0124], ["C", 0.6646, 0.1681, 0.0131], ["C", 0.8321, 0.5038, 0.0142], ["C", 0.0001, 0.8383, 0.0137], ["C", 0.9991, 0.3387, 0.0123], ["Si", 0.1665, 0.6676, 0.0554], ["Si", 0.3327, 0.9992, 0.0555], ["Si", 0.1666, 0.1668, 0.0562], ["Si", 0.3342, 0.5009, 0.0556], ["Si", 0.4996, 0.8335, 0.0557], ["Si", 0.5004, 0.3345, 0.0551], ["Si", 0.6656, 0.6667, 0.055], ["Si", 0.8337, 0.0015, 0.055], ["Si", 0.6665, 0.1668, 0.0552], ["Si", 0.8332, 0.5006, 0.0555], ["Si", 0.0003, 0.8343, 0.0553], ["Si", 0.9992, 0.3342, 0.0551], ["C", 0.1667, 0.5, 0.0693], ["C", 0.3333, 0.8333, 0.0693], ["C", 0.1667, 1.0, 0.0693], ["C", 0.3333, 0.3333, 0.0693], ["C", 0.5, 0.6667, 0.0693], ["C", 0.5, 0.1667, 0.0693], ["C", 0.6667, 0.5, 0.0693], ["C", 0.8333, 0.8333, 0.0693], ["C", 0.6667, 1.0, 0.0693], ["C", 0.8333, 0.3333, 0.0693], ["C", 0.0, 0.6667, 0.0693], ["C", 0.0, 0.1667, 0.0693], ["Si", 0.1667, 0.5, 0.1111], ["Si", 0.3333, 0.8333, 0.1111], ["Si", 0.1667, 1.0, 0.1111], ["Si", 0.3333, 0.3333, 0.1111], ["Si", 0.5, 0.6667, 0.1111], ["Si", 0.5, 0.1667, 0.1111], ["Si", 0.6667, 0.5, 0.1111], ["Si", 0.8333, 0.8333, 0.1111], ["Si", 0.6667, 1.0, 0.1111], ["Si", 0.8333, 0.3333, 0.1111], ["Si", 0.0, 0.6667, 0.1111], ["Si", 0.0, 0.1667, 0.1111], ["C", 0.1667, 0.6667, 0.125], ["C", 0.3333, 0.0, 0.125], ["C", 0.1667, 0.1667, 0.125], ["C", 0.3333, 0.5, 0.125], ["C", 0.5, 0.8333, 0.125], ["C", 0.5, 0.3333, 0.125], ["C", 0.6667, 0.6667, 0.125], ["C", 0.8333, 0.0, 0.125], ["C", 0.6667, 0.1667, 0.125], ["C", 0.8333, 0.5, 0.125], ["C", 0.0, 0.8333, 0.125], ["C", 0.0, 0.3333, 0.125], ["Si", 0.1667, 0.6667, 0.1666], ["Si", 0.3333, 0.0, 0.1666], ["Si", 0.1667, 0.1667, 0.1666], ["Si", 0.3333, 0.5, 0.1666], ["Si", 0.5, 0.8333, 0.1666], ["Si", 0.5, 0.3333, 0.1666], ["Si", 0.6667, 0.6667, 0.1666], ["Si", 0.8333, 0.0, 0.1666], ["Si", 0.6667, 0.1667, 0.1666], ["Si", 0.8333, 0.5, 0.1666], ["Si", 0.0, 0.8333, 0.1666], ["Si", 0.0, 0.3333, 0.1666], ["C", 1.0, 0.5, 0.1804], ["C", 0.1667, 0.8333, 0.1804], ["C", 0.0, 0.0, 0.1804], ["C", 0.1667, 0.3333, 0.1804], ["C", 0.3333, 0.6667, 0.1804], ["C", 0.3333, 0.1667, 0.1804], ["C", 0.5, 0.5, 0.1804], ["C", 0.6667, 0.8333, 0.1804], ["C", 0.5, 1.0, 0.1804], ["C", 0.6667, 0.3333, 0.1804], ["C", 0.8333, 0.6667, 0.1804], ["C", 0.8333, 0.1667, 0.1804], ["Si", 1.0, 0.5, 0.2221], ["Si", 0.1667, 0.8333, 0.2221], ["Si", 0.0, 0.0, 0.2221], ["Si", 0.1667, 0.3333, 0.2221], ["Si", 0.3333, 0.6667, 0.2221], ["Si", 0.3333, 0.1667, 0.2221], ["Si", 0.5, 0.5, 0.2221], ["Si", 0.6667, 0.8333, 0.2221], ["Si", 0.5, 1.0, 0.2221], ["Si", 0.6667, 0.3333, 0.2221], ["Si", 0.8333, 0.6667, 0.2221], ["Si", 0.8333, 0.1667, 0.2221], ["C", 0.1667, 0.6667, 0.236], ["C", 0.3333, 0.0, 0.236], ["C", 0.1667, 0.1667, 0.236], ["C", 0.3333, 0.5, 0.236], ["C", 0.5, 0.8333, 0.236], ["C", 0.5, 0.3333, 0.236], ["C", 0.6667, 0.6667, 0.236], ["C", 0.8333, 0.0, 0.236], ["C", 0.6667, 0.1667, 0.236], ["C", 0.8333, 0.5, 0.236], ["C", 0.0, 0.8333, 0.236], ["C", 0.0, 0.3333, 0.236], ["H", 0.1667, 0.6667, 0.2596], ["H", 0.3333, 0.0, 0.2596], ["H", 0.1667, 0.1667, 0.2596], ["H", 0.3333, 0.5, 0.2596], ["H", 0.5, 0.8333, 0.2596], ["H", 0.5, 0.3333, 0.2596], ["H", 0.6667, 0.6667, 0.2596], ["H", 0.8333, 0.0, 0.2596], ["H", 0.6667, 0.1667, 0.2596], ["H", 0.8333, 0.5, 0.2596], ["H", 0.0, 0.8333, 0.2596], ["H", 0.0, 0.3333, 0.2596], ["O", 0.821, 0.1496, 0.6421], ["Er", 0.9816, 0.5529, 0.8752], ["O", 0.5041, 0.8446, 0.6829], ["Al", 0.4953, 0.6803, 0.6641], ["O", 0.7167, 0.7111, 0.8606], ["O", 0.9197, 0.6696, 0.9093], ["Er", 0.7235, 0.5327, 0.663], ["Al", 0.4516, 0.4431, 0.925], ["O", 0.7235, 0.8553, 0.7623], ["Al", 0.3386, 0.8465, 0.6707], ["Er", 0.7616, 0.7452, 0.7253], ["O", 0.8385, 0.6761, 0.9648], ["Al", 0.7771, 0.304, 0.9367], ["Al", 0.1141, 0.8866, 0.8168], ["O", 0.3387, 0.671, 0.9636], ["O", 0.5421, 0.5221, 0.7412], ["O", 0.6303, 0.2373, 0.9106], ["Al", 0.3774, 0.5898, 0.8291], ["Er", 0.9226, 0.0109, 0.787], ["Al", 0.2075, 0.2579, 0.819], ["O", 0.3556, 0.1749, 0.643], ["O", 0.45, 0.2166, 0.8658], ["O", 0.98, 0.3736, 0.8451], ["Al", 0.349, 0.7757, 0.8878], ["O", 0.0706, 0.2969, 0.7959], ["Al", 0.2219, 0.284, 0.8884], ["O", 0.1852, 0.6393, 0.9002], ["O", 0.019, 0.2695, 0.6878], ["O", 0.6573, 0.8374, 0.6419], ["Er", 0.142, 0.4703, 0.9318], ["O", 0.935, 0.6602, 0.7391], ["Al", 0.4925, 0.4695, 0.7786], ["O", 0.3355, 0.937, 0.8898], ["Al", 0.2068, 0.3719, 0.6775], ["O", 0.0013, 0.5312, 0.9633], ["O", 0.8642, 0.7093, 0.6357], ["O", 0.1739, 0.4585, 0.7387], ["O", 0.1952, 0.7014, 0.6991], ["O", 0.3035, 0.2917, 0.6949], ["O", 0.2298, 0.608, 0.812], ["O", 0.309, 0.3272, 0.7792], ["O", 0.421, 0.7374, 0.7445], ["O", 0.166, 0.8434, 0.6439], ["O", 0.8736, 0.4462, 0.6936], ["O", 0.3386, 0.4165, 0.8369], ["Er", 0.6585, 0.8766, 0.872], ["Al", 0.4768, 0.4489, 0.706], ["Al", 0.7328, 0.3597, 0.7827], ["O", 0.09, 0.016, 0.6895], ["Er", 0.8597, 0.0307, 0.9299], ["O", 0.7563, 0.462, 0.8602], ["Al", 0.8918, 0.3107, 0.6674], ["O", 0.8253, 0.1874, 0.9606], ["Al", 0.2727, 0.122, 0.6797], ["O", 0.3143, 0.1512, 0.9657], ["O", 0.4859, 0.9821, 0.9632], ["O", 0.1717, 0.8043, 0.7846], ["O", 0.3188, 0.4637, 0.9048], ["O", 0.5044, 0.8884, 0.798], ["O", 0.346, 0.6915, 0.6419], ["O", 0.0135, 0.7304, 0.8407], ["Al", 0.9836, 0.6836, 0.9458], ["Al", 0.1841, 0.1859, 0.9469], ["O", 0.5026, 0.6284, 0.7974], ["O", 0.0053, 0.9962, 0.6382], ["Al", 0.0026, 0.6336, 0.7055], ["O", 0.6406, 0.4559, 0.7926], ["O", 0.5716, 0.3444, 0.6936], ["O", 0.5149, 0.5325, 0.6403], ["O", 0.6604, 0.858, 0.9641], ["Al", 0.4164, 0.0437, 0.8578], ["O", 0.9266, 0.3919, 0.9132], ["Al", 0.5296, 0.1641, 0.6625], ["O", 0.92, 0.7234, 0.6875], ["Al", 0.6862, 0.9836, 0.6706], ["O", 0.0319, 0.1402, 0.7435], ["O", 0.9291, 0.5042, 0.7913], ["O", 0.488, 0.4948, 0.9617], ["Er", 0.7796, 0.6206, 0.8272], ["O", 0.0832, 0.203, 0.9167], ["O", 0.6917, 0.1741, 0.6845], ["Al", 0.0462, 0.4457, 0.8098], ["O", 0.612, 0.6258, 0.6893], ["O", 0.3745, 0.0317, 0.6854], ["O", 0.9292, 0.7963, 0.7919], ["O", 0.8286, 0.0935, 0.8856], ["O", 0.0216, 0.0321, 0.9636], ["Al", 0.3114, 0.8065, 0.806], ["O", 0.1876, 0.346, 0.6402], ["Al", 0.7054, 0.311, 0.7108], ["Al", 0.987, 0.0995, 0.7049], ["O", 0.1085, 0.2093, 0.8564], ["O", 0.5016, 0.0081, 0.6403], ["O", 0.1481, 0.8263, 0.9618], ["O", 0.5011, 0.837, 0.9114], ["O", 0.7596, 0.824, 0.911], ["O", 0.7069, 0.3098, 0.7469], ["O", 0.4184, 0.7242, 0.8563], ["Al", 0.4944, 0.8255, 0.9491], ["O", 0.346, 0.5452, 0.6904], ["O", 0.9726, 0.4598, 0.6417], ["O", 0.3321, 0.2452, 0.9168], ["O", 0.5689, 0.025, 0.8523], ["O", 0.6758, 0.3355, 0.9637], ["Al", 0.6451, 0.052, 0.8177], ["O", 0.8072, 0.9649, 0.6968], ["O", 0.7053, 0.2156, 0.8029], ["O", 0.8107, 0.0449, 0.8263], ["O", 0.6066, 0.4914, 0.904], ["O", 0.655, 0.32, 0.6395], ["O", 0.2982, 0.9364, 0.8292], ["Al", 0.1558, 0.3166, 0.7597], ["Al", 0.2892, 0.6222, 0.7211], ["Al", 0.7597, 0.6721, 0.8974], ["O", 0.1819, 0.3335, 0.9659], ["Al", 0.6107, 0.3464, 0.8823], ["O", 0.1272, 0.0631, 0.8109], ["Al", 0.0067, 0.8611, 0.6599], ["Al", 0.9933, 0.6833, 0.775], ["Er", 0.4164, 0.0878, 0.9271], ["Al", 0.9297, 0.1898, 0.855], ["Al", 0.5393, 0.7786, 0.7728]]}, "structure_after_r2scan": {"lattice_angstrom": [[9.228, 5.328, 0.0], [-9.228, 5.328, 0.0], [0.0, 0.0, 45.342]], "sites_fractional": [["Si", 0.9944, 0.4887, 0.6068], ["Si", 0.1664, 0.8324, 0.6059], ["Si", 0.0017, 0.9984, 0.604], ["Si", 0.1703, 0.3342, 0.6054], ["Si", 0.3333, 0.6689, 0.6054], ["Si", 0.3351, 0.1669, 0.6061], ["Si", 0.5018, 0.5048, 0.6048], ["Si", 0.6674, 0.8329, 0.6053], ["Si", 0.5006, 0.9993, 0.6029], ["Si", 0.665, 0.3296, 0.6031], ["Si", 0.8397, 0.6735, 0.6013], ["Si", 0.8332, 0.1604, 0.6053], ["C", 0.1627, 0.6626, 0.593], ["C", 0.3329, 0.9992, 0.5913], ["C", 0.1696, 0.1674, 0.5916], ["C", 0.3345, 0.5029, 0.5912], ["C", 0.5006, 0.8329, 0.5906], ["C", 0.4993, 0.3343, 0.5914], ["C", 0.6685, 0.6685, 0.5902], ["C", 0.8333, 0.9972, 0.5909], ["C", 0.6685, 0.1651, 0.5904], ["C", 0.8331, 0.4986, 0.5912], ["C", 0.0064, 0.8361, 0.589], ["C", 1.0, 0.3283, 0.5914], ["Si", 0.1654, 0.6655, 0.5499], ["Si", 0.3323, 0.9996, 0.5492], ["Si", 0.1675, 0.1669, 0.5494], ["Si", 0.3335, 0.5008, 0.5493], ["Si", 0.5002, 0.833, 0.5489], ["Si", 0.4992, 0.3335, 0.5492], ["Si", 0.6665, 0.6673, 0.5487], ["Si", 0.833, 0.9994, 0.5491], ["Si", 0.6673, 0.1662, 0.5487], ["Si", 0.8334, 0.4994, 0.549], ["Si", 0.002, 0.8342, 0.5482], ["Si", 1.0, 0.3322, 0.5495], ["C", 0.1667, 0.5, 0.5351], ["C", 0.3333, 0.8333, 0.5351], ["C", 0.1667, 1.0, 0.5351], ["C", 0.3333, 0.3333, 0.5351], ["C", 0.5, 0.6667, 0.5351], ["C", 0.5, 0.1667, 0.5351], ["C", 0.6667, 0.5, 0.5351], ["C", 0.8333, 0.8333, 0.5351], ["C", 0.6667, 1.0, 0.5351], ["C", 0.8333, 0.3333, 0.5351], ["C", 0.0, 0.6667, 0.5351], ["C", 0.0, 0.1667, 0.5351], ["Si", 0.1667, 0.5, 0.4933], ["Si", 0.3333, 0.8333, 0.4933], ["Si", 0.1667, 1.0, 0.4933], ["Si", 0.3333, 0.3333, 0.4933], ["Si", 0.5, 0.6667, 0.4933], ["Si", 0.5, 0.1667, 0.4933], ["Si", 0.6667, 0.5, 0.4933], ["Si", 0.8333, 0.8333, 0.4933], ["Si", 0.6667, 1.0, 0.4933], ["Si", 0.8333, 0.3333, 0.4933], ["Si", 0.0, 0.6667, 0.4933], ["Si", 0.0, 0.1667, 0.4933], ["C", 0.1667, 0.6667, 0.4794], ["C", 0.3333, 0.0, 0.4794], ["C", 0.1667, 0.1667, 0.4794], ["C", 0.3333, 0.5, 0.4794], ["C", 0.5, 0.8333, 0.4794], ["C", 0.5, 0.3333, 0.4794], ["C", 0.6667, 0.6667, 0.4794], ["C", 0.8333, 0.0, 0.4794], ["C", 0.6667, 0.1667, 0.4794], ["C", 0.8333, 0.5, 0.4794], ["C", 0.0, 0.8333, 0.4794], ["C", 0.0, 0.3333, 0.4794], ["Si", 0.1667, 0.6667, 0.4378], ["Si", 0.3333, 0.0, 0.4378], ["Si", 0.1667, 0.1667, 0.4378], ["Si", 0.3333, 0.5, 0.4378], ["Si", 0.5, 0.8333, 0.4378], ["Si", 0.5, 0.3333, 0.4378], ["Si", 0.6667, 0.6667, 0.4378], ["Si", 0.8333, 0.0, 0.4378], ["Si", 0.6667, 0.1667, 0.4378], ["Si", 0.8333, 0.5, 0.4378], ["Si", 0.0, 0.8333, 0.4378], ["Si", 0.0, 0.3333, 0.4378], ["C", 1.0, 0.5, 0.424], ["C", 0.1667, 0.8333, 0.424], ["C", 0.0, 0.0, 0.424], ["C", 0.1667, 0.3333, 0.424], ["C", 0.3333, 0.6667, 0.424], ["C", 0.3333, 0.1667, 0.424], ["C", 0.5, 0.5, 0.424], ["C", 0.6667, 0.8333, 0.424], ["C", 0.5, 1.0, 0.424], ["C", 0.6667, 0.3333, 0.424], ["C", 0.8333, 0.6667, 0.424], ["C", 0.8333, 0.1667, 0.424], ["Si", 1.0, 0.5, 0.3823], ["Si", 0.1667, 0.8333, 0.3823], ["Si", 0.0, 0.0, 0.3823], ["Si", 0.1667, 0.3333, 0.3823], ["Si", 0.3333, 0.6667, 0.3823], ["Si", 0.3333, 0.1667, 0.3823], ["Si", 0.5, 0.5, 0.3823], ["Si", 0.6667, 0.8333, 0.3823], ["Si", 0.5, 1.0, 0.3823], ["Si", 0.6667, 0.3333, 0.3823], ["Si", 0.8333, 0.6667, 0.3823], ["Si", 0.8333, 0.1667, 0.3823], ["C", 0.1667, 0.6667, 0.3684], ["C", 0.3333, 0.0, 0.3684], ["C", 0.1667, 0.1667, 0.3684], ["C", 0.3333, 0.5, 0.3684], ["C", 0.5, 0.8333, 0.3684], ["C", 0.5, 0.3333, 0.3684], ["C", 0.6667, 0.6667, 0.3684], ["C", 0.8333, 0.0, 0.3684], ["C", 0.6667, 0.1667, 0.3684], ["C", 0.8333, 0.5, 0.3684], ["C", 0.0, 0.8333, 0.3684], ["C", 0.0, 0.3333, 0.3684], ["H", 0.1667, 0.6667, 0.3448], ["H", 0.3333, 0.0, 0.3448], ["H", 0.1667, 0.1667, 0.3448], ["H", 0.3333, 0.5, 0.3448], ["H", 0.5, 0.8333, 0.3448], ["H", 0.5, 0.3333, 0.3448], ["H", 0.6667, 0.6667, 0.3448], ["H", 0.8333, 0.0, 0.3448], ["H", 0.6667, 0.1667, 0.3448], ["H", 0.8333, 0.5, 0.3448], ["H", 0.0, 0.8333, 0.3448], ["H", 0.0, 0.3333, 0.3448], ["Si", 0.9992, 0.5055, 0.9998], ["Si", 0.1628, 0.8323, 0.998], ["Si", 0.0025, 0.0029, 0.9998], ["Si", 0.1687, 0.3333, 0.0018], ["Si", 0.3302, 0.6635, 0.0005], ["Si", 0.3312, 0.164, 0.0012], ["Si", 0.497, 0.4975, 0.9975], ["Si", 0.6665, 0.8356, 0.0], ["Si", 0.4962, 0.9969, 0.9999], ["Si", 0.668, 0.3348, 0.9995], ["Si", 0.8314, 0.6677, 1.0], ["Si", 0.8293, 0.1684, 0.998], ["C", 0.1664, 0.6685, 0.0136], ["C", 0.3309, 0.9969, 0.0133], ["C", 0.1665, 0.1665, 0.0151], ["C", 0.3338, 0.5001, 0.0141], ["C", 0.4981, 0.8322, 0.0139], ["C", 0.4997, 0.3332, 0.0128], ["C", 0.6633, 0.6662, 0.0125], ["C", 0.8343, 0.0033, 0.0125], ["C", 0.6637, 0.1647, 0.0131], ["C", 0.8323, 0.5011, 0.0142], ["C", 0.9996, 0.8354, 0.0135], ["C", 0.9983, 0.3348, 0.0122], ["Si", 0.1665, 0.6673, 0.0553], ["Si", 0.3326, 0.9987, 0.0553], ["Si", 0.1665, 0.1663, 0.056], ["Si", 0.334, 0.5002, 0.0555], ["Si", 0.4995, 0.833, 0.0555], ["Si", 0.5002, 0.3338, 0.055], ["Si", 0.6656, 0.6661, 0.0548], ["Si", 0.8337, 0.0008, 0.055], ["Si", 0.6661, 0.166, 0.0551], ["Si", 0.8332, 0.5002, 0.0554], ["Si", 0.0003, 0.8339, 0.0551], ["Si", 0.9991, 0.3335, 0.0549], ["C", 0.1667, 0.5, 0.0693], ["C", 0.3333, 0.8333, 0.0693], ["C", 0.1667, 1.0, 0.0693], ["C", 0.3333, 0.3333, 0.0693], ["C", 0.5, 0.6667, 0.0693], ["C", 0.5, 0.1667, 0.0693], ["C", 0.6667, 0.5, 0.0693], ["C", 0.8333, 0.8333, 0.0693], ["C", 0.6667, 1.0, 0.0693], ["C", 0.8333, 0.3333, 0.0693], ["C", 0.0, 0.6667, 0.0693], ["C", 0.0, 0.1667, 0.0693], ["Si", 0.1667, 0.5, 0.1111], ["Si", 0.3333, 0.8333, 0.1111], ["Si", 0.1667, 1.0, 0.1111], ["Si", 0.3333, 0.3333, 0.1111], ["Si", 0.5, 0.6667, 0.1111], ["Si", 0.5, 0.1667, 0.1111], ["Si", 0.6667, 0.5, 0.1111], ["Si", 0.8333, 0.8333, 0.1111], ["Si", 0.6667, 1.0, 0.1111], ["Si", 0.8333, 0.3333, 0.1111], ["Si", 0.0, 0.6667, 0.1111], ["Si", 0.0, 0.1667, 0.1111], ["C", 0.1667, 0.6667, 0.125], ["C", 0.3333, 0.0, 0.125], ["C", 0.1667, 0.1667, 0.125], ["C", 0.3333, 0.5, 0.125], ["C", 0.5, 0.8333, 0.125], ["C", 0.5, 0.3333, 0.125], ["C", 0.6667, 0.6667, 0.125], ["C", 0.8333, 0.0, 0.125], ["C", 0.6667, 0.1667, 0.125], ["C", 0.8333, 0.5, 0.125], ["C", 0.0, 0.8333, 0.125], ["C", 0.0, 0.3333, 0.125], ["Si", 0.1667, 0.6667, 0.1666], ["Si", 0.3333, 0.0, 0.1666], ["Si", 0.1667, 0.1667, 0.1666], ["Si", 0.3333, 0.5, 0.1666], ["Si", 0.5, 0.8333, 0.1666], ["Si", 0.5, 0.3333, 0.1666], ["Si", 0.6667, 0.6667, 0.1666], ["Si", 0.8333, 0.0, 0.1666], ["Si", 0.6667, 0.1667, 0.1666], ["Si", 0.8333, 0.5, 0.1666], ["Si", 0.0, 0.8333, 0.1666], ["Si", 0.0, 0.3333, 0.1666], ["C", 1.0, 0.5, 0.1804], ["C", 0.1667, 0.8333, 0.1804], ["C", 0.0, 0.0, 0.1804], ["C", 0.1667, 0.3333, 0.1804], ["C", 0.3333, 0.6667, 0.1804], ["C", 0.3333, 0.1667, 0.1804], ["C", 0.5, 0.5, 0.1804], ["C", 0.6667, 0.8333, 0.1804], ["C", 0.5, 1.0, 0.1804], ["C", 0.6667, 0.3333, 0.1804], ["C", 0.8333, 0.6667, 0.1804], ["C", 0.8333, 0.1667, 0.1804], ["Si", 1.0, 0.5, 0.2221], ["Si", 0.1667, 0.8333, 0.2221], ["Si", 0.0, 0.0, 0.2221], ["Si", 0.1667, 0.3333, 0.2221], ["Si", 0.3333, 0.6667, 0.2221], ["Si", 0.3333, 0.1667, 0.2221], ["Si", 0.5, 0.5, 0.2221], ["Si", 0.6667, 0.8333, 0.2221], ["Si", 0.5, 1.0, 0.2221], ["Si", 0.6667, 0.3333, 0.2221], ["Si", 0.8333, 0.6667, 0.2221], ["Si", 0.8333, 0.1667, 0.2221], ["C", 0.1667, 0.6667, 0.236], ["C", 0.3333, 0.0, 0.236], ["C", 0.1667, 0.1667, 0.236], ["C", 0.3333, 0.5, 0.236], ["C", 0.5, 0.8333, 0.236], ["C", 0.5, 0.3333, 0.236], ["C", 0.6667, 0.6667, 0.236], ["C", 0.8333, 0.0, 0.236], ["C", 0.6667, 0.1667, 0.236], ["C", 0.8333, 0.5, 0.236], ["C", 0.0, 0.8333, 0.236], ["C", 0.0, 0.3333, 0.236], ["H", 0.1667, 0.6667, 0.2596], ["H", 0.3333, 0.0, 0.2596], ["H", 0.1667, 0.1667, 0.2596], ["H", 0.3333, 0.5, 0.2596], ["H", 0.5, 0.8333, 0.2596], ["H", 0.5, 0.3333, 0.2596], ["H", 0.6667, 0.6667, 0.2596], ["H", 0.8333, 0.0, 0.2596], ["H", 0.6667, 0.1667, 0.2596], ["H", 0.8333, 0.5, 0.2596], ["H", 0.0, 0.8333, 0.2596], ["H", 0.0, 0.3333, 0.2596], ["O", 0.8212, 0.1435, 0.6421], ["Er", 0.9693, 0.5247, 0.8763], ["O", 0.5058, 0.8377, 0.6828], ["Al", 0.4918, 0.6695, 0.6648], ["O", 0.7109, 0.688, 0.8614], ["O", 0.9159, 0.6502, 0.9093], ["Er", 0.7212, 0.5226, 0.6643], ["Al", 0.4452, 0.4308, 0.9253], ["O", 0.715, 0.8208, 0.7652], ["Al", 0.3606, 0.857, 0.6653], ["Er", 0.7539, 0.7226, 0.727], ["O", 0.8415, 0.671, 0.9647], ["Al", 0.7639, 0.2825, 0.9372], ["Al", 0.1027, 0.8521, 0.8185], ["O", 0.3362, 0.6642, 0.9639], ["O", 0.5336, 0.4924, 0.7427], ["O", 0.6126, 0.212, 0.9123], ["Al", 0.3667, 0.5565, 0.8323], ["Er", 0.913, 0.9767, 0.7891], ["Al", 0.1943, 0.2222, 0.8219], ["O", 0.3539, 0.1683, 0.6429], ["O", 0.4428, 0.1896, 0.8654], ["O", 0.9677, 0.3437, 0.8466], ["Al", 0.341, 0.7495, 0.8889], ["O", 0.062, 0.2641, 0.798], ["Al", 0.2198, 0.2805, 0.8861], ["O", 0.1734, 0.6149, 0.9001], ["O", 0.0131, 0.2525, 0.6888], ["O", 0.6571, 0.831, 0.6421], ["Er", 0.1289, 0.4489, 0.9319], ["O", 0.9085, 0.6333, 0.7413], ["Al", 0.4868, 0.4381, 0.7801], ["O", 0.3295, 0.913, 0.8914], ["Al", 0.2008, 0.3579, 0.6783], ["O", 0.0053, 0.5254, 0.9633], ["O", 0.8607, 0.6967, 0.6369], ["O", 0.1809, 0.4204, 0.7404], ["O", 0.1664, 0.6539, 0.707], ["O", 0.2976, 0.2755, 0.6949], ["O", 0.2197, 0.573, 0.8142], ["O", 0.3036, 0.2949, 0.7841], ["O", 0.4161, 0.7027, 0.7462], ["O", 0.1678, 0.8373, 0.6438], ["O", 0.8601, 0.4278, 0.694], ["O", 0.3151, 0.3809, 0.8443], ["Er", 0.6505, 0.8505, 0.8736], ["Al", 0.4686, 0.4318, 0.7067], ["Al", 0.7241, 0.3296, 0.7837], ["O", 0.0871, 0.9993, 0.6903], ["Er", 0.855, 0.0169, 0.9303], ["O", 0.7457, 0.4343, 0.8614], ["Al", 0.8893, 0.3007, 0.6677], ["O", 0.8201, 0.1736, 0.9608], ["Al", 0.2679, 0.1071, 0.6792], ["O", 0.3105, 0.1465, 0.9653], ["O", 0.4826, 0.9751, 0.9627], ["O", 0.1584, 0.7671, 0.7865], ["O", 0.3135, 0.4543, 0.9059], ["O", 0.4925, 0.8529, 0.7996], ["O", 0.347, 0.6917, 0.642], ["O", 0.0013, 0.6951, 0.8422], ["Al", 0.984, 0.6727, 0.9458], ["Al", 0.1789, 0.1802, 0.946], ["O", 0.4898, 0.5902, 0.8004], ["O", 0.0031, 0.9837, 0.6391], ["Al", 0.9865, 0.6094, 0.7084], ["O", 0.6342, 0.4264, 0.7948], ["O", 0.5641, 0.3248, 0.6931], ["O", 0.5153, 0.5289, 0.6409], ["O", 0.6599, 0.8535, 0.964], ["Al", 0.4093, 0.0158, 0.8588], ["O", 0.9135, 0.3717, 0.914], ["Al", 0.5289, 0.163, 0.6626], ["O", 0.9157, 0.7075, 0.6889], ["Al", 0.6903, 0.9741, 0.6716], ["O", 0.0248, 0.1072, 0.7458], ["O", 0.9206, 0.4713, 0.7919], ["O", 0.4868, 0.4876, 0.9617], ["Er", 0.7711, 0.5919, 0.8292], ["O", 0.0773, 0.2005, 0.9162], ["O", 0.6875, 0.1582, 0.6844], ["Al", 0.0358, 0.4133, 0.8113], ["O", 0.6078, 0.6085, 0.691], ["O", 0.3742, 0.0218, 0.6845], ["O", 0.9195, 0.7655, 0.7946], ["O", 0.8135, 0.0679, 0.8867], ["O", 0.0185, 0.0268, 0.9632], ["Al", 0.3, 0.7716, 0.8079], ["O", 0.1837, 0.3421, 0.6408], ["Al", 0.6955, 0.2893, 0.7113], ["Al", 0.9845, 0.0818, 0.7065], ["O", 0.0892, 0.1716, 0.8576], ["O", 0.4979, 0.0033, 0.6397], ["O", 0.1481, 0.8216, 0.9614], ["O", 0.4959, 0.8124, 0.9117], ["O", 0.7594, 0.8088, 0.9115], ["O", 0.6989, 0.2883, 0.7474], ["O", 0.4117, 0.6972, 0.8578], ["Al", 0.4915, 0.8164, 0.9494], ["O", 0.3425, 0.5315, 0.6908], ["O", 0.9685, 0.4519, 0.6422], ["O", 0.3243, 0.2318, 0.9156], ["O", 0.5605, 0.9956, 0.8532], ["O", 0.6791, 0.3326, 0.964], ["Al", 0.6339, 0.0186, 0.8184], ["O", 0.8046, 0.9485, 0.6981], ["O", 0.6938, 0.1804, 0.8025], ["O", 0.8001, 0.0126, 0.8271], ["O", 0.5995, 0.4722, 0.9044], ["O", 0.6553, 0.3163, 0.6397], ["O", 0.2873, 0.902, 0.8309], ["Al", 0.1518, 0.2804, 0.7626], ["Al", 0.2759, 0.5912, 0.7238], ["Al", 0.7557, 0.6536, 0.8985], ["O", 0.1802, 0.3273, 0.9659], ["Al", 0.5979, 0.3216, 0.8834], ["O", 0.1156, 0.0284, 0.8127], ["Al", 0.0035, 0.8465, 0.6609], ["Al", 0.979, 0.6516, 0.7764], ["Er", 0.3969, 0.0666, 0.9277], ["Al", 0.9152, 0.1587, 0.8559], ["Al", 0.5298, 0.7428, 0.7752]]}, "definitions": "The barrier for holes is the channel's valence edge less the insulator's, and that for electrons is the insulator's conduction edge less the channel's. By our own rule, the glass's valence edge passes over one filled level for every 20 anions, which in oxides usually puts it 0.2 to 0.7 eV under the highest, and with nitrogen can put it further. Its conduction edge passes over up to as many empty levels that are spread over fewer than ten atoms.", "run_times": ["r²SCAN and HSE06 on the channel's crystal in our DFT code (8 atoms): 8 s on 16 vCPUs (Intel Xeon).", "melt, quench and vibrations of the glass with PET-MAD, 6 runs (115 atoms): 2,138 to 3,420 s each on 4 vCPUs (AMD EPYC).", "r²SCAN relaxation of the glass in our DFT code, 6 runs (115 atoms): 118 to 234 s each on 16 vCPUs (AMD EPYC, Intel Xeon).", "levels of the glass in our DFT code, once with HSE06 and twice with dielectric-dependent PBE0, 6 runs (115 atoms): 159 to 412 s each on 16 vCPUs (AMD EPYC, Intel Xeon).", "melt and quench of the insulator on the channel with PET-MAD, 10 runs (290 atoms): 1,156 to 3,574 s each on 16 vCPUs (AMD EPYC, Intel Xeon).", "r²SCAN relaxation of the stack in our DFT code, 10 runs (386 atoms): 184 to 381 s each on 16 vCPUs (AMD EPYC, Intel Xeon)."]}